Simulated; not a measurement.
{"formula": "CaHCl", "space_group": "P4/nmm", "property": "infrared spectrum", "method": {"name": "r²SCAN, from the harmonic vibrations at Γ and the Born charges", "program": "dft", "known_error": "In our tests of r²SCAN on 200 measured infrared and Raman lines of 41 crystals, half of the frequencies were within 1.6% and nine in ten within 7%, soft ones worst, but no intensity was compared with a measurement."}, "notes": ["By symmetry, the optical modes are 2A1g + B1g + 3Eg, seen in Raman spectra alone; and 2A2u + 2Eu, seen in infrared spectra alone.", "Only a few kinds of bond are examined in naming a mode's motion, so it may also stretch others.", "The lines are at their harmonic, transverse frequencies. Stability away from Γ wasn't calculated. Intensities are areas, averaged over directions and for a mole of the formula as it's written. A relative one has the largest as 100, and is null where symmetry forbids the line. Brackets give the direction of the field that is absorbed. Only the main shares of the kinetic energy are given.", "The remaining notes are on the crystal's structure and ground state.", "The gap in r²SCAN is typically 20 to 30% too narrow, by our tests."], "structure": {"origin_choice": 2, "cell": {"a": 3.806, "c": 6.914}, "sites": [["Ca", "2c", 0.25, 0.25, 0.1914], ["H", "2a", 0.75, 0.25, 0], ["Cl", "2c", 0.25, 0.25, 0.6532]], "relaxed_in": "r²SCAN", "starting_structure": "a calculated one from the Materials Project"}, "values": {"infrared_active_lines": 4, "strongest_line_cm-1": 817, "its_intensity_km_per_mol": 1878, "total_intensity_km_per_mol": 3050, "highest_polar_longitudinal_frequency_cm-1": 1155, "lines": [{"frequency_cm-1": 139, "symmetry": "Eg", "relative_intensity": null, "raman_active": true, "kinetic_energy": "Ca 54%, Cl 46%"}, {"frequency_cm-1": 142, "symmetry": "A2u (∥ c)", "relative_intensity": 7, "raman_active": false, "kinetic_energy": "Cl 53%, Ca 47%"}, {"frequency_cm-1": 157, "symmetry": "A1g", "relative_intensity": null, "raman_active": true, "kinetic_energy": "Cl 61%, Ca 39%"}, {"frequency_cm-1": 169, "symmetry": "Eu (⊥ c)", "relative_intensity": 12, "raman_active": false, "kinetic_energy": "Cl 54%, Ca 46%"}, {"frequency_cm-1": 201, "symmetry": "Eg", "relative_intensity": null, "raman_active": true, "kinetic_energy": "Cl 54%, Ca 46%"}, {"frequency_cm-1": 249, "symmetry": "A1g", "relative_intensity": null, "raman_active": true, "kinetic_energy": "Ca 61%, Cl 39%"}, {"frequency_cm-1": 817, "symmetry": "Eu (⊥ c)", "relative_intensity": 100, "raman_active": false, "kinetic_energy": "H 98%", "motion": "stretches Ca–H"}, {"frequency_cm-1": 937, "symmetry": "B1g", "relative_intensity": null, "raman_active": true, "kinetic_energy": "H 100%", "motion": "stretches Ca–H"}, {"frequency_cm-1": 989, "symmetry": "Eg", "relative_intensity": null, "raman_active": true, "kinetic_energy": "H 100%", "motion": "stretches Ca–H"}, {"frequency_cm-1": 1048, "symmetry": "A2u (∥ c)", "relative_intensity": 43, "raman_active": false, "kinetic_energy": "H 99%", "motion": "stretches Ca–H"}]}, "ground_state": {"method": "r²SCAN", "program": "dft", "energy_above_hull_meV_per_atom": 0, "magnetic_order": "none"}, "notes_on_the_results": {"notes": ["The Born charges, as means over directions and each element's atoms, are 2.24 for Ca, −0.94 for H and −1.30 for Cl."]}, "run_times": {"this_property": ["r²SCAN DFPT Γ-point phonons, permittivity and Born charges with their ground state (6 atoms, 100 k-points, further k-points of its own for the field's response): 20 s on 4 vCPUs (Intel Xeon)."]}}